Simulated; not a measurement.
{"formula": "K", "space_group": "Im-3m", "property": "sound speeds, the Debye temperature, and rough estimates of the thermal conductivity", "method": {"name": "Christoffel's equation for sound, starting from the crystal as relaxed in r²SCAN+rVV10", "program": "dft", "run_in": "r²SCAN+rVV10", "by_quantity": ["Debye temperature, longitudinal speed of sound, transverse speed of sound: r²SCAN+rVV10, from the elastic constants"], "in_general": "The elastic constants, from strained cells in the ground state's own method, give the speeds and the Debye temperature. Cahill's model gives the conductivity of a glass, and Slack's formula a rough one for the crystal, with no scattering calculated and the anharmonicity guessed from Poisson's ratio. In our test on 51 measured crystals, with r²SCAN's elastic constants, Slack's was typically off by a factor of 2.6, either way. The ground state's own program gives the stresses. Our own scripts fit the elastic constants to them, and apply the published formulas."}, "structure": {"cell": {"a": 5.306}, "sites": [["K", "2a", 0, 0, 0]], "relaxed_in": "r²SCAN+rVV10", "starting_structure": "a measured one from the Crystallography Open Database"}, "values": {"longitudinal_sound_speed_of_a_polycrystal_in_km/s": 2.48, "shear_sound_speed_of_a_polycrystal_in_km/s": 1.23, "Debye_mean_of_the_sound_speeds_in_km/s": 1.31, "highest_sound_speed_in_any_direction_in_km/s": 2.87, "lowest_sound_speed_in_any_direction_in_km/s": 0.7, "acoustic_impedance_of_a_polycrystal_in_MRayl": 2.2, "Debye_temperature_from_the_elastic_constants_in_K": 92, "least_lattice_thermal_conductivity_at_300_K_by_Cahill's_model_in_W/(m_K)": 0.15, "lattice_thermal_conductivity_at_300_K_by_Slack's_formula_in_W/(m_K)": null}, "notes_on_the_results": {"notes": ["Sound, from the elastic constants by the DFT code's r²SCAN+rVV10: in a polycrystal 2.48 km/s lengthwise and 1.23 in shear, from a bulk modulus of 3.6 GPa, a shear modulus of 1.3 GPa and a density of 0.87 g/cm³. Its acoustic impedance is 2.2 MRayl.", "The three waves' speeds in km/s are 2.19, 1.75 and 1.75 along a. Over all directions they range from 0.70 to 2.87.", "Debye temperature: 92 K, from a mean speed of 1.31 km/s, which is over the single crystal's directions and weights the slowest waves most.", "Cahill's model gives 0.15 W/(m K) at 300 K for the conductivity that its lattice would have as a glass, which is roughly the least that it could have.", "In r²SCAN+rVV10 it is a metal, whose electrons carry and scatter heat, so Slack's estimate is left out."]}, "run_times": {"this_calculation": ["r²SCAN+rVV10 relaxation in a fixed cell for the elastic constants, 2 runs (1 atom, 18×18×18 k-mesh, 1 step): 4 to 8 s each on 16 vCPUs (AMD EPYC)."]}}